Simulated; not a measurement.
{"formula": "Zn2Ge2AsP3", "space_group": "C2", "property": "point defect", "of": {"defect": "P vacancy", "site": ["P", "2b", 0, 0.7553, 0.5]}, "method": {"name": "HSE06 supercell at one k-point, with the atoms held where r²SCAN left them after a search in PBEsol, and corrected for its size", "program": "VASP 6.6.1, with our DFT code for the band gap and the permittivities, and pydefect 0.10.1 for the correction", "known_error": "Seven anion vacancies' levels were 0.5 eV from measured ones on average."}, "notes": ["The remaining notes are on the crystal's structure and ground state.", "The gap in r²SCAN is typically 20 to 30% too narrow, by our tests."], "values": {"host_band_gap_eV": 1.8, "stable_charges": [1, 0, -1], "transition_levels": [{"charges": "+1/0", "above_valence_band_eV": 0.46, "below_conduction_band_eV": 1.34}, {"charges": "0/-1", "above_valence_band_eV": 0.71, "below_conduction_band_eV": 1.09}]}, "structure": {"cell": {"a": 12.142, "b": 5.493, "c": 5.511, "beta": 116.76}, "sites": [["Zn", "4c", 0.1291, 0, 0.8699], ["Ge", "4c", 0.1263, 0.5134, 0.381], ["As", "2a", 0, 0.2564, 0], ["P", "2b", 0, 0.7553, 0.5], ["P", "4c", 0.2501, 0.2594, 0.7441]], "relaxed_in": "r²SCAN", "starting_structure": "a calculated one from the Open Quantum Materials Database"}, "ground_state": {"method": "r²SCAN", "program": "our DFT code", "energy_above_hull_meV_per_atom": 4, "magnetic_order": "none"}, "notes_on_the_results": {"notes": ["Charges from +3 to −1 were calculated, in a supercell of 48 atoms whose images lie 10.2 Å apart. There, at one mean-value k-point, away from Γ, VASP relaxed 13 defect structures with PBEsol, and then, with r²SCAN, the best at each charge that the defect held. A relaxation stops, often at its first step in the second functional, once it is predicted to gain under 4 meV more in the first or 8 meV in the second, and that gain is counted. One that runs out of steps may have up to 50 meV left. The size correction (after Kumagai and Oba) uses a static permittivity of 12.6 to 13.0 by axis. Of two sites it is on the one that is lowest at a charge of +3, by 0.01 eV in PBEsol. Its other charges were started only there, and on another site its levels may differ.", "VASP then ran HSE06 on three of the defect's structures and on the perfect cell, with the atoms held. Those are the states that were stable in r²SCAN or might become so, and the hybrid hasn't tested any other charge. The valence-band top is the perfect cell's highest level, moved by r²SCAN's step from its k-point to the true top, and the gap of 1.8 eV is HSE06's by our DFT code.", "As the Fermi level rises through the gap, the defect's charge goes from +1 to 0, then −1. (+1/0) lies 0.46 eV above the valence-band top and 1.34 eV below the conduction-band bottom. (0/−1) lies 0.71 eV above the valence-band top and 1.09 eV below the conduction-band bottom.", "Counting from the valence-band top, the study from r²SCAN's energies, in the same gap, has (+1/0) at 0.51 eV; (0/−1) at 0.79 eV. Not all of that study's levels are settled.", "At a charge of +1, its 2 nearest Ge (at first 2.34 Å away) move about 0.2 Å inwards, and its 2 nearest Zn (at first 2.35 Å away) move about 0.3 Å outwards. At a charge of 0, with one unpaired electron and 55% of the atoms' spin on two Ge and two P, its 2 nearest Ge (at first 2.34 Å away) move about 0.3 Å inwards, and its 2 nearest Zn (at first 2.35 Å away) move about 0.25 Å outwards. At a charge of −1, its 2 nearest Ge (at first 2.34 Å away) move about 0.35 Å inwards, and its 2 nearest Zn (at first 2.35 Å away) move about 0.1 Å outwards."]}, "run_times": {"this_property": ["Our DFT code, r²SCAN single point (8 atoms, 60 k-points): 5 s on 4 vCPUs (AMD EPYC 9R45).", "Our DFT code, HSE06 single point with band energies (8 atoms, 5×5×5 k-mesh, bands at 4 k-points): 97 s on 16 vCPUs (AMD EPYC).", "Our DFT code, r²SCAN single point with band energies (8 atoms, 128 k-points, bands at 4 k-points): 7 s on 4 vCPUs (AMD EPYC 9R45).", "Our DFT code, r²SCAN DFPT Γ-point phonons, permittivity and Born charges with their ground state (8 atoms, 96 k-points, 384-point k-mesh for the density and further k-points of its own for the field's response): 97 s on 16 vCPUs (AMD EPYC).", "pydefect, finite-size charge corrections, 14 runs: 2 to 3 s each on 4 vCPUs (AMD EPYC), summing to 31 s.", "Its runs, timed or not, include those on the perfect crystal, and the semilocal search for the defect's structures."]}}